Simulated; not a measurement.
{"series": "Substitutional O at the Lomer edge dislocation in diamond-cubic elements", "what_changes": "the host", "about": "These values are gathered from the members' own records, and the series may have further members that aren't given here. A pair of members is compared in the methods that have both. The methods disagree on it if two put it in opposite orders, each by more than any stated margin, and it's otherwise too close to tell if one is within that margin. Signs are counted likewise. A percentage is null where the mean size is within the margin. Agreement between methods doesn't show that they're right.", "quantities": [{"quantity": "the binding energy at the best place found, with the Fermi level at mid-gap unless a note says otherwise, in eV (positive for attraction)", "methods_and_checks": ["Plane-wave PAW DFT, on periodic arrays of dislocations 1 to 4 nm apart. r²SCAN relaxed the structures, and the other methods are single points. This kind of calculation missed its small check against measurements. In Si, r²SCAN binds neutral O 44% and neutral B 90% more strongly than measured, and neutral Au 53% more weakly, though measurements average over sites. A weaker check of sites, mostly against images of nitride alloys, passed with 9 of 10: in eight cases in GaN, AlN and diamond (four from one experiment) r²SCAN puts the solute on the observed side of the core, as its size alone would, and in GaN it picks the dislocation that gathers more Al, but not the one that gathers more Mg. Binding energies in other hosts, and the charge levels, are unchecked."], "members": [{"member": "diamond", "note": "Its record lists doubts.", "r²SCAN": 4.18, "HSE06": 4.34, "dielectric-dependent r²SCAN hybrid": 4.36}, {"member": "Si", "note": "Its record lists doubts.", "r²SCAN": 1.52, "HSE06": 1.61, "dielectric-dependent r²SCAN hybrid": 1.57}], "agreement": {"margin": 0.03, "all methods": {"on_each_member's_sign": {"agree": 2, "disagree": 0}, "on_each_pair's_order": {"agree": 1, "disagree": 0}}, "HSE06 against r²SCAN": {"on_each_member's_sign": {"agree": 2, "disagree": 0}, "on_each_pair's_order": {"agree": 1, "disagree": 0}, "mean_difference": 0.125, "mean_absolute_difference_as_percent_of_the_mean_size": 4.4, "mean_absolute_difference_in_changes_between_members_as_percent_of_their_mean_size": 2.6}, "dielectric-dependent r²SCAN hybrid against r²SCAN": {"on_each_member's_sign": {"agree": 2, "disagree": 0}, "on_each_pair's_order": {"agree": 1, "disagree": 0}, "mean_difference": 0.115, "mean_absolute_difference_as_percent_of_the_mean_size": 4.0, "mean_absolute_difference_in_changes_between_members_as_percent_of_their_mean_size": 4.9}}}]}